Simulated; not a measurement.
{"material": "amorphous Al₂Sn₂O₇ on monolayer WSe₂", "family": "amorphous insulators on monolayer channels", "design": {"channel": "WSe2", "host": "Sn", "guest": "Al", "share": 0.5, "nitrogen": 0}, "what": "one periodic stack of amorphous Al₂Sn₂O₇ and monolayer WSe₂, with two interfaces", "formula": "Al24Sn24W12H8O88Se24", "method": "A stack is periodic, with one perfect trigonal prismatic sheet of 12 formula units between the two faces of a film of the insulator. The film was melted and quenched alone by the learned potential PET-MAD, with every mass set to 25 u, and four hydrogens on each face, which extra anions balance (two H₂O in an oxide). Restraints kept it within 21 Å, the anions apart, and each hydrogen on an anion near its face. That potential, with D3's dispersion, laid the sheet on the film and set the stack's height. Then r²SCAN+rVV10 relaxed its atoms for up to about eight steps at Γ, and r²SCAN at one other k-point lined up the sheet and the film's middle by the potentials at their atoms. The insulator's edges are medians over 6 cells of the glass alone, which PET-MAD quenched and r²SCAN relaxed. They are from PBE0 with 1/ε∞ of exact exchange, in one snapshot of PET-MAD's zero-point and 300 K vibrations. The sheet is cut from the 2H crystal, as r²SCAN+rVV10 relaxes that. Its edges are the free sheet's in HSE06, each moved as spin–orbit coupling moves r²SCAN's. The code is our DFT code, but for the crystal, the spin–orbit shifts and the glass's ε∞, which are VASP's.", "check_against_measurements": {"summary": "This method failed its check, against 20 barriers for holes by photoemission on MoS₂ and WS₂ of one or more layers. A change of insulator was 1.31 eV off (root mean square), where 0.5 was allowed and predicting no change gives 1.28. The values were 1.0 eV off, and the worst, one each of TiO₂ and ZnO, 2.5 eV. Three changes of channel on silica were 0.95 eV off, against 0.57. Six conduction edges by internal photoemission were from 0.4 eV too low to 1.4 eV too high. These figures are from before hydrogen was tethered to the anions in the melt. The channel's gap, which the barrier for electrons subtracts, is unchecked, as are the density, the permittivity and the bonds.", "properties": {}}, "caveats": ["The barriers rest on the dipoles of the film's faces, which the potential and the assumed amount of hydrogen set, and the standard errors leave that out. The potential feels no long-range field, and nothing keeps a film unpolarised. So a stack's barriers are for the film's middle, between faces whose own can differ by 2 eV. An insulator that is grown on a sheet may meet it quite differently, and its screening of the sheet's gap isn't included.", "A stack has a gap if r²SCAN gives it over 0.3 eV at its one k-point. The others are averaged in, and the mean is unsound if they are the majority.", "By our own rule, a cell is partly crystallised if its cations' strongest Bragg peak is over half a perfect crystal's. Glassy ones have 0.15 to 0.4 of it, and some lie between.", "The hybrid's gaps of these glasses can miss those of real films by about 2 eV either way. Silica's is 9.9 eV against a measured 8.9 (Afanas'ev and Stesmans, 2000).", "The quick quench leaves defects in some films, such as molecules of water, or silicon with under four anions."], "this_stack": {"electron_barrier_ev": -1.322, "hole_barrier_ev": 3.897, "r2scan_gap_at_one_k_point_ev": 0.481}, "mean_of_all_stacks": {"electron_barrier_ev": -1.092, "hole_barrier_ev": 3.667, "percent_with_a_gap": 81.25}, "partly_crystallised": false, "strongest_bragg_peak_of_the_cations": 0.244, "closest_pair_across_without_hydrogen": {"atoms": "Se–O", "angstrom": 2.87}, "hydrogens_on_no_anion": 0, "quench_ps": 15.0, "structure_from_learned_potential": {"lattice_angstrom": [[11.424, 0.0, 0.0], [-5.712, 9.894, 0.0], [0.0, 0.0, 26.712]], "sites_fractional": [["W", 0.1393, 0.6396, 0.0595], ["Se", 0.8066, 0.3056, 0.9966], ["Se", 0.8065, 0.3054, 0.1213], ["W", 0.3064, 0.9728, 0.0596], ["Se", 0.9737, 0.6392, 0.9967], ["Se", 0.9725, 0.6387, 0.1217], ["W", 0.1398, 0.1389, 0.0591], ["Se", 0.8071, 0.806, 0.9969], ["Se", 0.8062, 0.8056, 0.1217], ["W", 0.3075, 0.4728, 0.059], ["Se", 0.972, 0.1376, 0.9976], ["Se", 0.9728, 0.139, 0.1212], ["W", 0.4727, 0.8048, 0.0587], ["Se", 0.14, 0.4731, 0.9975], ["Se", 0.1387, 0.4711, 0.1207], ["W", 0.4744, 0.3062, 0.0595], ["Se", 0.1398, 0.9722, 0.9971], ["Se", 0.1392, 0.9727, 0.1217], ["W", 0.6405, 0.6387, 0.0589], ["Se", 0.3084, 0.3059, 0.9974], ["Se", 0.3065, 0.3062, 0.1215], ["W", 0.8056, 0.9715, 0.0595], ["Se", 0.4736, 0.6385, 0.9963], ["Se", 0.4742, 0.6393, 0.1208], ["W", 0.6397, 0.1393, 0.0592], ["Se", 0.306, 0.8058, 0.9978], ["Se", 0.3071, 0.8059, 0.1215], ["W", 0.8065, 0.4725, 0.0591], ["Se", 0.4731, 0.1393, 0.9971], ["Se", 0.4739, 0.1392, 0.1218], ["W", 0.9729, 0.8053, 0.0594], ["Se", 0.6401, 0.4718, 0.9967], ["Se", 0.6406, 0.473, 0.1217], ["W", 0.9721, 0.3049, 0.059], ["Se", 0.6399, 0.9725, 0.9968], ["Se", 0.6378, 0.9709, 0.1205], ["O", 0.7567, 0.4824, 0.425], ["O", 0.2994, 0.5987, 0.2197], ["O", 0.4462, 0.0768, 0.3423], ["O", 0.2851, 0.8155, 0.8854], ["O", 0.2679, 0.7738, 0.6375], ["O", 0.0743, 0.9767, 0.7138], ["Sn", 0.7695, 0.5011, 0.502], ["Sn", 0.4069, 0.4436, 0.3607], ["Al", 0.8061, 0.7983, 0.4451], ["O", 0.7596, 0.8379, 0.3847], ["O", 0.8189, 0.081, 0.4373], ["O", 0.0189, 0.5875, 0.403], ["Al", 0.2081, 0.2758, 0.7419], ["O", 0.8764, 0.3978, 0.4851], ["O", 0.219, 0.0627, 0.6138], ["Sn", 0.4202, 0.5674, 0.7802], ["O", 0.0218, 0.1478, 0.7706], ["O", 0.5794, 0.5561, 0.3988], ["O", 0.4014, 0.5621, 0.8554], ["Sn", 0.8653, 0.1005, 0.271], ["Al", 0.4567, 0.2877, 0.7967], ["O", 0.8568, 0.1508, 0.532], ["Al", 0.2262, 0.0175, 0.7433], ["Sn", 0.636, 0.7252, 0.5405], ["Al", 0.9205, 0.0669, 0.4938], ["Al", 0.9589, 0.1577, 0.3985], ["O", 0.771, 0.7568, 0.5949], ["O", 0.7404, 0.6735, 0.6992], ["O", 0.2526, 0.4073, 0.3174], ["Al", 0.1933, 0.1841, 0.5795], ["O", 0.298, 0.2544, 0.5244], ["O", 0.5471, 0.5398, 0.5805], ["O", 0.2399, 0.8037, 0.383], ["Sn", 0.0425, 0.7711, 0.3827], ["O", 0.9613, 0.0885, 0.3412], ["O", 0.1669, 0.5044, 0.6619], ["O", 0.3017, 0.1911, 0.7588], ["O", 0.9564, 0.3, 0.8502], ["O", 0.5115, 0.2698, 0.595], ["O", 0.7719, 0.0955, 0.2085], ["O", 0.318, 0.694, 0.7715], ["O", 0.8059, 0.487, 0.7524], ["Al", 0.8916, 0.7049, 0.5811], ["O", 0.8687, 0.1817, 0.6984], ["Sn", 0.3791, 0.7971, 0.5764], ["Sn", 0.3361, 0.6291, 0.2909], ["O", 0.5335, 0.6551, 0.6602], ["O", 0.3893, 0.2756, 0.8573], ["Sn", 0.6194, 0.8547, 0.3414], ["O", 0.0499, 0.5524, 0.5687], ["Al", 0.2121, 0.2868, 0.4761], ["O", 0.0328, 0.098, 0.5498], ["Sn", 0.2846, 0.5832, 0.4987], ["O", 0.4671, 0.6007, 0.4938], ["Al", 0.9732, 0.531, 0.7542], ["Sn", 0.0727, 0.6134, 0.6397], ["O", 0.8022, 0.8919, 0.4973], ["O", 0.029, 0.5904, 0.8173], ["O", 0.9808, 0.0109, 0.2511], ["O", 0.997, 0.3265, 0.3822], ["O", 0.6934, 0.2078, 0.3997], ["Sn", 0.7151, 0.3606, 0.6361], ["Sn", 0.8632, 0.3885, 0.4082], ["O", 0.0974, 0.6741, 0.7136], ["Sn", 0.6818, 0.0448, 0.6844], ["O", 0.2103, 0.3695, 0.7996], ["O", 0.7097, 0.0669, 0.319], ["O", 0.739, 0.0393, 0.613], ["O", 0.9084, 0.4323, 0.6621], ["O", 0.7855, 0.3961, 0.3354], ["Al", 0.0216, 0.2933, 0.792], ["O", 0.3503, 0.3744, 0.4329], ["Al", 0.0653, 0.9427, 0.6489], ["O", 0.3208, 0.9962, 0.6938], ["O", 0.3357, 0.6024, 0.5784], ["O", 0.2511, 0.8953, 0.7773], ["Al", 0.9573, 0.0746, 0.7083], ["O", 0.5683, 0.8536, 0.5519], ["Al", 0.4553, 0.3672, 0.561], ["Al", 0.6808, 0.5175, 0.7335], ["O", 0.2903, 0.7548, 0.5102], ["O", 0.6278, 0.2182, 0.2505], ["O", 0.6975, 0.6466, 0.4798], ["Sn", 0.3388, 0.5058, 0.6447], ["O", 0.964, 0.0186, 0.6412], ["Al", 0.656, 0.5959, 0.6372], ["O", 0.3127, 0.3402, 0.609], ["O", 0.7735, 0.5362, 0.5992], ["O", 0.9199, 0.6764, 0.5203], ["O", 0.4635, 0.9989, 0.5867], ["Al", 0.9163, 0.1029, 0.5973], ["Sn", 0.2105, 0.7349, 0.8206], ["O", 0.612, 0.4335, 0.6742], ["Sn", 0.9603, 0.3605, 0.549], ["O", 0.7701, 0.9368, 0.7094], ["Al", 0.5263, 0.5041, 0.4613], ["O", 0.755, 0.2871, 0.572], ["O", 0.4318, 0.8265, 0.309], ["O", 0.5825, 0.7322, 0.7684], ["O", 0.3388, 0.4477, 0.7184], ["O", 0.159, 0.5658, 0.3262], ["O", 0.6044, 0.1707, 0.6669], ["Al", 0.4019, 0.9165, 0.3592], ["Al", 0.6528, 0.7635, 0.7102], ["O", 0.0626, 0.1569, 0.4487], ["O", 0.1319, 0.2903, 0.9117], ["O", 0.5379, 0.918, 0.3965], ["O", 0.7477, 0.8744, 0.2858], ["Sn", 0.3114, 0.8135, 0.7137], ["O", 0.5037, 0.8835, 0.695], ["O", 0.5232, 0.3831, 0.3254], ["O", 0.5626, 0.3998, 0.5032], ["Sn", 0.7016, 0.5118, 0.3558], ["Al", 0.1855, 0.6288, 0.3896], ["Sn", 0.91, 0.8921, 0.3231], ["O", 0.0143, 0.4005, 0.7469], ["Sn", 0.6547, 0.0796, 0.5541], ["O", 0.1099, 0.2468, 0.6883], ["Al", 0.655, 0.0608, 0.4341], ["Al", 0.0145, 0.3401, 0.6783], ["O", 0.2747, 0.5763, 0.4234], ["O", 0.5822, 0.0672, 0.4886], ["O", 0.0223, 0.7785, 0.6251], ["O", 0.9694, 0.8372, 0.4325], ["Sn", 0.2896, 0.3677, 0.8682], ["O", 0.5389, 0.4597, 0.7765], ["O", 0.0006, 0.2809, 0.6094], ["O", 0.5514, 0.2108, 0.7876], ["O", 0.1426, 0.3869, 0.505], ["Sn", 0.4115, 0.1021, 0.6334], ["O", 0.9908, 0.2978, 0.2728], ["Sn", 0.635, 0.1963, 0.3245], ["O", 0.0901, 0.912, 0.3315], ["O", 0.4924, 0.6402, 0.3267], ["O", 0.8607, 0.6863, 0.3368], ["Al", 0.0848, 0.3819, 0.3233], ["H", 0.2163, 0.5137, 0.2149], ["H", 0.5362, 0.1935, 0.2422], ["H", 0.0767, 0.0731, 0.254], ["H", 0.7141, 0.1329, 0.2172], ["H", 0.9504, 0.3809, 0.8539], ["H", 0.3612, 0.905, 0.8806], ["H", 0.0576, 0.2919, 0.8922], ["H", 0.6465, 0.2705, 0.7815]]}, "structure_after_r2scan": {"lattice_angstrom": [[11.424, 0.0, 0.0], [-5.712, 9.894, 0.0], [0.0, 0.0, 26.712]], "sites_fractional": [["W", 0.1242, 0.6134, 0.0601], ["Se", 0.7913, 0.279, 0.9965], ["Se", 0.7909, 0.2794, 0.1215], ["W", 0.2911, 0.9461, 0.0594], ["Se", 0.9585, 0.6129, 0.9969], ["Se", 0.9567, 0.6126, 0.1222], ["W", 0.1243, 0.1126, 0.0588], ["Se", 0.7917, 0.7796, 0.9965], ["Se", 0.7906, 0.779, 0.1217], ["W", 0.2918, 0.4465, 0.0591], ["Se", 0.9567, 0.1119, 0.9966], ["Se", 0.958, 0.1119, 0.1216], ["W", 0.4569, 0.778, 0.0588], ["Se", 0.1241, 0.4476, 0.9975], ["Se", 0.1241, 0.445, 0.1216], ["W", 0.459, 0.2793, 0.0593], ["Se", 0.1246, 0.9456, 0.9966], ["Se", 0.1242, 0.9464, 0.1217], ["W", 0.625, 0.6123, 0.0587], ["Se", 0.2936, 0.2802, 0.9971], ["Se", 0.2913, 0.2792, 0.1215], ["W", 0.7906, 0.9458, 0.0592], ["Se", 0.4576, 0.6119, 0.996], ["Se", 0.4594, 0.6128, 0.1211], ["W", 0.6246, 0.1121, 0.0592], ["Se", 0.2896, 0.7784, 0.9973], ["Se", 0.2922, 0.7802, 0.122], ["W", 0.7912, 0.446, 0.0591], ["Se", 0.4578, 0.1121, 0.9967], ["Se", 0.4585, 0.1125, 0.1219], ["W", 0.9576, 0.7792, 0.0593], ["Se", 0.6248, 0.4454, 0.9963], ["Se", 0.6251, 0.4464, 0.1217], ["W", 0.9572, 0.2781, 0.0593], ["Se", 0.6239, 0.9453, 0.9963], ["Se", 0.6223, 0.9435, 0.1211], ["O", 0.7607, 0.4893, 0.4243], ["O", 0.3067, 0.6095, 0.2179], ["O", 0.4495, 0.0837, 0.3423], ["O", 0.3069, 0.8274, 0.8854], ["O", 0.2721, 0.7811, 0.6377], ["O", 0.0782, 0.9851, 0.7136], ["Sn", 0.7705, 0.5061, 0.5005], ["Sn", 0.4089, 0.4494, 0.3604], ["Al", 0.8074, 0.8041, 0.4452], ["O", 0.76, 0.8421, 0.3851], ["O", 0.8211, 0.0877, 0.4374], ["O", 0.0211, 0.5925, 0.4014], ["Al", 0.2114, 0.2844, 0.7426], ["O", 0.8799, 0.4043, 0.4845], ["O", 0.2234, 0.0724, 0.6137], ["Sn", 0.4246, 0.5752, 0.7813], ["O", 0.0259, 0.1578, 0.77], ["O", 0.5812, 0.5604, 0.3987], ["O", 0.4035, 0.5697, 0.8558], ["Sn", 0.8659, 0.1034, 0.2701], ["Al", 0.461, 0.2966, 0.7964], ["O", 0.859, 0.1582, 0.5321], ["Al", 0.23, 0.0262, 0.7436], ["Sn", 0.6391, 0.7316, 0.5409], ["Al", 0.9228, 0.0742, 0.4939], ["Al", 0.961, 0.1635, 0.3984], ["O", 0.7758, 0.7655, 0.5946], ["O", 0.7453, 0.6794, 0.6996], ["O", 0.2533, 0.4077, 0.3179], ["Al", 0.1966, 0.1934, 0.5799], ["O", 0.3016, 0.2642, 0.5248], ["O", 0.554, 0.5469, 0.5805], ["O", 0.2417, 0.8096, 0.3827], ["Sn", 0.0444, 0.7762, 0.3825], ["O", 0.9619, 0.0914, 0.3418], ["O", 0.1709, 0.5118, 0.6616], ["O", 0.3056, 0.1997, 0.7585], ["O", 0.9587, 0.3051, 0.8507], ["O", 0.5166, 0.2779, 0.595], ["O", 0.7676, 0.0885, 0.2086], ["O", 0.3237, 0.7031, 0.7709], ["O", 0.8139, 0.497, 0.7524], ["Al", 0.8951, 0.7121, 0.5816], ["O", 0.8728, 0.1881, 0.6977], ["Sn", 0.3859, 0.8057, 0.5775], ["Sn", 0.339, 0.6358, 0.2887], ["O", 0.5389, 0.6623, 0.6605], ["O", 0.3958, 0.287, 0.8566], ["Sn", 0.6205, 0.8601, 0.3417], ["O", 0.0575, 0.5606, 0.5682], ["Al", 0.2143, 0.294, 0.4764], ["O", 0.0368, 0.1071, 0.5495], ["Sn", 0.2867, 0.5914, 0.5], ["O", 0.4694, 0.6083, 0.4942], ["Al", 0.9813, 0.5409, 0.7554], ["Sn", 0.077, 0.6205, 0.6395], ["O", 0.8054, 0.8987, 0.4973], ["O", 0.0414, 0.6022, 0.8173], ["O", 0.9789, 0.0095, 0.2518], ["O", 0.9996, 0.3322, 0.3819], ["O", 0.6961, 0.2142, 0.3995], ["Sn", 0.7199, 0.3686, 0.6373], ["Sn", 0.866, 0.3939, 0.4075], ["O", 0.1009, 0.6807, 0.713], ["Sn", 0.6859, 0.0509, 0.6847], ["O", 0.2149, 0.3768, 0.8004], ["O", 0.7123, 0.0718, 0.3194], ["O", 0.7423, 0.0481, 0.6131], ["O", 0.9138, 0.4379, 0.6607], ["O", 0.7881, 0.4023, 0.3353], ["Al", 0.0267, 0.3028, 0.7931], ["O", 0.3523, 0.3824, 0.4331], ["Al", 0.0704, 0.9517, 0.6487], ["O", 0.3234, 0.0043, 0.6934], ["O", 0.3437, 0.6116, 0.5795], ["O", 0.253, 0.9019, 0.7768], ["Al", 0.9627, 0.0823, 0.7083], ["O", 0.5738, 0.8623, 0.5521], ["Al", 0.4591, 0.3745, 0.5613], ["Al", 0.6858, 0.5237, 0.7343], ["O", 0.2957, 0.7644, 0.5118], ["O", 0.6376, 0.2282, 0.2505], ["O", 0.6992, 0.6524, 0.4799], ["Sn", 0.3433, 0.5132, 0.6458], ["O", 0.9684, 0.027, 0.6408], ["Al", 0.6618, 0.6024, 0.6379], ["O", 0.3181, 0.3492, 0.6092], ["O", 0.7803, 0.5478, 0.6036], ["O", 0.9206, 0.6775, 0.521], ["O", 0.4661, 0.0074, 0.5864], ["Al", 0.9195, 0.1108, 0.5973], ["Sn", 0.2222, 0.7471, 0.8224], ["O", 0.6138, 0.4378, 0.6755], ["Sn", 0.9633, 0.3682, 0.549], ["O", 0.7744, 0.943, 0.709], ["Al", 0.5268, 0.5107, 0.4613], ["O", 0.7586, 0.2978, 0.5717], ["O", 0.4335, 0.8317, 0.3095], ["O", 0.5869, 0.7404, 0.7687], ["O", 0.342, 0.4568, 0.7191], ["O", 0.1638, 0.5706, 0.3259], ["O", 0.6093, 0.1769, 0.666], ["Al", 0.404, 0.9228, 0.3591], ["Al", 0.6587, 0.7694, 0.7108], ["O", 0.0648, 0.1643, 0.4489], ["O", 0.1324, 0.2798, 0.9105], ["O", 0.5395, 0.9242, 0.3968], ["O", 0.7468, 0.8763, 0.2865], ["Sn", 0.3136, 0.8212, 0.7139], ["O", 0.5057, 0.8928, 0.6941], ["O", 0.5252, 0.389, 0.3251], ["O", 0.5647, 0.4055, 0.5027], ["Sn", 0.7035, 0.5171, 0.3551], ["Al", 0.1884, 0.6346, 0.3888], ["Sn", 0.9106, 0.8967, 0.3228], ["O", 0.0188, 0.4079, 0.7468], ["Sn", 0.6579, 0.0895, 0.5543], ["O", 0.1154, 0.2553, 0.688], ["Al", 0.6572, 0.0673, 0.434], ["Al", 0.0191, 0.3478, 0.6786], ["O", 0.275, 0.5837, 0.4249], ["O", 0.5867, 0.0767, 0.4887], ["O", 0.0287, 0.7885, 0.6243], ["O", 0.9697, 0.8383, 0.433], ["Sn", 0.2936, 0.375, 0.8701], ["O", 0.5441, 0.469, 0.7766], ["O", 0.0044, 0.2885, 0.6091], ["O", 0.555, 0.2198, 0.7844], ["O", 0.1454, 0.3944, 0.5056], ["Sn", 0.4161, 0.1112, 0.6336], ["O", 0.9893, 0.3001, 0.2734], ["Sn", 0.6381, 0.2017, 0.3238], ["O", 0.0912, 0.9185, 0.3324], ["O", 0.4908, 0.6448, 0.3276], ["O", 0.8627, 0.6914, 0.3364], ["Al", 0.0877, 0.3866, 0.3227], ["H", 0.2251, 0.5254, 0.2095], ["H", 0.5478, 0.2022, 0.239], ["H", 0.0758, 0.0688, 0.251], ["H", 0.719, 0.1371, 0.2151], ["H", 0.9468, 0.3814, 0.8573], ["H", 0.3999, 0.8975, 0.8805], ["H", 0.0586, 0.2867, 0.8935], ["H", 0.6515, 0.2786, 0.7826]]}, "definitions": "The barrier for holes is the channel's valence edge less the insulator's, and that for electrons is the insulator's conduction edge less the channel's. By our own rule, the glass's valence edge passes over one filled level for every 20 anions, which in oxides usually puts it 0.2 to 0.7 eV under the highest, and with nitrogen can put it further. Its conduction edge passes over up to as many empty levels that are spread over fewer than ten atoms.", "run_times": ["r²SCAN and HSE06 on the channel in our DFT code, 2 runs (3 to 12 atoms): 24 to 45 s each on 16 vCPUs (AMD EPYC, Intel Xeon).", "melt, quench and vibrations of the glass with PET-MAD, 6 runs (121 atoms): 2,527 to 3,013 s each on 4 vCPUs (AMD EPYC).", "r²SCAN relaxation of the glass in our DFT code, 6 runs (121 atoms): 102 to 208 s each on 16 vCPUs (AMD EPYC, Intel Xeon).", "levels of the glass in our DFT code, once with HSE06 and twice with dielectric-dependent PBE0, 6 runs (121 atoms): 276 to 430 s each on 16 vCPUs (AMD EPYC, Intel Xeon).", "melt and quench of the film with PET-MAD, 16 runs (144 atoms): 839 to 2,381 s each on 4 vCPUs (AMD EPYC, Intel Xeon).", "relaxation of the sheet on the film with PET-MAD and D3, 16 runs (180 atoms): 289 to 838 s each on 4 vCPUs (AMD EPYC, Intel Xeon).", "r²SCAN+rVV10 relaxation of the stack in our DFT code, 16 runs (180 atoms): 81 to 252 s each on 16 vCPUs (AMD EPYC, Intel Xeon)."]}